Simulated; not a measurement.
{"formula": "AuAl2", "space_group": "Fm-3m", "property": "surface energy and work function", "of": {"face": "(1 0 0)", "termination": "half a plane of Au, with 2 Al at 1.50 Å beneath it as cut"}, "method": {"name": "r²SCAN on a slab", "program": "dft", "known_error": "In our r²SCAN tests, work functions were 0.2 eV too low on average and up to 0.7 (37 faces of 16 crystals), and five elements' mean surface energies within 21% of measurement; compounds' are untested."}, "notes": ["The surface stress is rough: in our test on one face of a metal, it went from 0.8 to 1.9 N/m with the mesh and the thickness.", "The cut leaves half of one plane on each side, and a face that ends in a whole plane can have very different values.", "The cut breaks 22.1 Au–Al (2.60 Å) and 11.1 Al–Al (3.01 Å) bonds per nm², for the two new faces together.", "The slab is bare and stoichiometric. A learned potential (PET-OMat) chose its cut and starting positions, from which r²SCAN relaxed it. A reconstruction may have been missed, and no other thickness was tried.", "The values leave out spin–orbit coupling."], "values": {"surface_energy_J_per_m2": 1.58, "work_function_eV": 4.53, "tensile_surface_stress_averaged_over_directions_N_per_m": 0.3, "outer_atoms_move_out_from_slab_middle_A": {"Au": -0.39}}, "structure": {"cell": {"a": 6.01}, "sites": [["Au", "4a", 0, 0, 0], ["Al", "8c", 0.25, 0.25, 0.25]], "relaxed_in": "r²SCAN", "starting_structure": "a measured one from the Crystallography Open Database", "slab": {"atoms": 30, "thickness_A": 15.0, "surface_cell": {"a": 6.01, "b": 6.01, "gamma": 90.0}}}, "ground_state": {"method": "r²SCAN", "program": "dft", "energy_above_hull_meV_per_atom": 0, "magnetic_order": "none"}, "notes_on_the_results": {"notes": ["Another cut of this face gives 1.64 J/m², as the mean of its two sides."]}, "run_times": {"this_property": ["The learned potential PET-OMat, screening and relaxations of candidate slabs, 3 runs (at most 112 atoms): from 25 s (1 face) to 97 s (7 faces) on 16 vCPUs, summing to 2.5 min.", "r²SCAN relaxation in a fixed cell, 5 runs (cell with vacuum): from 24 s (15 atoms, 81 k-points, 4 steps) to 3.0 min (42 atoms, 27 k-points, 4 steps) on 16 vCPUs, summing to 6.1 min.", "r²SCAN single point, 4 runs: from 14 s (3 atoms, 3,211 k-points) to 29 s (6 atoms, 1,782 k-points) on 4 vCPUs (AMD EPYC), summing to 83 s.", "r²SCAN single point, 5 runs: from 13 s (21 atoms, 117 k-points, cell with vacuum) to 36 s (30 atoms, 81 k-points, cell with vacuum) on 16 vCPUs, summing to 2.0 min.", "Together these used 2.9 vCPU-hours.", "These runs were for 5 cuts of its faces together."]}}